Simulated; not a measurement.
{"material": "Ccce AuSn₄(001) on P6₃/mmc CuS(0001)", "family": "joints between two conductors", "design": {"substrate": "CuS", "film": "AuSn4", "fit": 1}, "method": "One abrupt interface between two stoichiometric slabs in vacuum, at 0 K, with the film strained to the substrate. Indices are on the axes of each space group's standard setting. Each crystal was relaxed beforehand in r²SCAN+rVV10 in VASP. The learned potential PET-MAD ranked its faces and endings, and with D3 chose the arrangement, and but for magnetic metals and some other magnets set the film's thinning and inner displacements and each slab's far face, which DFT holds as they are. r²SCAN+rVV10 in our DFT code (PAW, 480 eV, dipole correction) relaxed up to 6 Å on each side of the interface, and the same atoms of each slab alone, for up to three pairs of endings. The values are those of the pair whose joined cell has the lowest energy in that DFT, once their unlike far faces are allowed for. The joined cells have the same atoms, and what one far face costs more than another is taken from single points of the same method, on slabs as wide as one repeat of the ending, which have those far faces, as the potential relaxed them, under the same top.", "check_against_measurements": {"summary": "The works were compared with published values for 30 pairs. The 6 pairs of solid elements, whose values rest on estimated surface energies, were 0.27 J/m² off (root mean square), but the 24 of a metal on a carbide, nitride or boride, mostly measured as liquid drops and then raised by 28% (the median by which the solid metals' calculated surface energies exceed their liquids' measured surface tensions), were 1.3 J/m² too high on average, and their differences hardly beat predicting none (1.15 against 1.26 J/m²). The work functions of 41 faces, nearly all of elements, were 0.31 eV off, and 0.11 eV too low on average. Works between other compounds, and the distance, are unchecked. About a fifth of the library was added after this comparison: most of its magnets, ordered alloys and semimetals, every crystal of over 24 atoms, and those with Pr, Nd or a noble gas.", "properties": {"work of separation": {"bar": "missed, with an error in a change of 1.18 J/m², against a bar of 0.45 and 1.44 for predicting no change", "least_change_taken_as_resolved": "1.45 J/m²"}, "contact potential": {"bar": "missed, with an error in a change of 0.41 eV, against a bar of 0.30 and 0.82 for predicting no change", "least_change_taken_as_resolved": "0.45 eV"}}}, "warnings": ["Nothing tests how far the two crystals would react in time, or whether this interface could be grown. Other faces, endings or oxygen contents can give very different values."], "caution": "Some of these results are doubtful; see the notes after them.", "substrate": {"formula": "CuS", "space_group": "P6_3/mmc", "lattice_lengths_A": [3.755, 3.755, 16.253], "face": "(0001)", "cells_in_the_ending": 1, "outer_planes_before_relaxing": "CuS, Cu at 2.3 Å", "on_the_relaxed_bare_face": "each element's outermost atom lies at a depth of 0.0 Å for S and 0.0 Å for Cu", "bare_work_function_eV": 5.63}, "film": {"formula": "AuSn4", "space_group": "Ccce", "lattice_lengths_A": [6.533, 11.803, 6.516], "face": "(001)", "cells_in_the_ending": 1, "outer_planes_before_relaxing": "Sn₂, Au at 1.1 Å, Sn₂ at 2.2 Å", "on_the_relaxed_bare_face": "each element's outermost atom lies at a depth of 0.0 Å for Sn and 1.4 Å for Au", "note": "The lattice lengths are the unstrained crystal's, and the bare levels the strained film's.", "bare_work_function_eV": 4.38}, "fit": "1 cell of AuSn₄(001) on 3 of CuS(0001), with [110] along [1-100], in 36.6 Å² and 56 atoms; the film is strained by −0.4% and −4.6% in the plane and +2.7% along its normal", "values": {"work_of_separation_J_per_m2": 0.79, "shortest_distance_across_A": 2.64, "contact_potential_eV": -1.26}, "standard_errors": {}, "definitions": {"work_of_separation_J_per_m2": "The energy to part the interface into two relaxed slabs, with the film still strained.", "shortest_distance_across_A": "The shortest distance between an atom of the substrate and one of the film.", "contact_potential_eV": "The film's work function less the substrate's, on the bare faces that join."}, "search": ["the learned potential PET-MAD, with D3's dispersion, relaxed 32 placings of 2 pairs of endings, and has a work of separation of 0.89 J/m² for this one", "CuS ends, before relaxing and in one cell of its face, in CuS, Cu at 2.3 Å", "AuSn₄ ends, before relaxing and in one cell of its face, in Sn₂, Au at 1.1 Å, Sn₂ at 2.2 Å"], "other_endings": null, "bonding": "shortest distance across 2.64 Å (Sn–S, the film's atom first); contacts within 1.17 times their covalent radii and 0.7 Å of both atoms' shortest: Sn–S 5.5 per nm² at 2.64–2.75 Å, Sn–Cu 5.5 per nm² at 2.70–3.01 Å", "structure": {"cell_A": [[0.0, 6.504, 0.0], [-5.632, -3.252, 0.0], [0.0, 0.0, 43.2]], "symbols": "Cu S S Cu Cu S Cu S S Cu Cu S Cu S S Cu Cu S Cu S S Cu Cu S Cu S S Cu Cu S Cu S S Cu Cu S Sn Sn Au Sn Sn Sn Sn Au Sn Sn Sn Sn Au Sn Sn Sn Sn Au Sn Sn", "substrate_atoms": 36, "positions_from_the_learned_potential_A": [[-3.78, 2.16, 7.54], [-3.78, -0.01, 7.74], [-3.78, 0.0, 9.92], [-1.9, 1.08, 10.61], [-3.76, 2.17, 12.92], [-1.88, 1.08, 12.92], [-1.88, 1.08, 15.24], [-3.76, 0.0, 15.94], [-3.75, -0.01, 18.05], [-3.76, 2.17, 18.64], [-1.74, 1.07, 21.06], [-3.61, 2.19, 20.98], [-0.03, 2.16, 7.54], [-0.02, -0.01, 7.74], [-0.02, 0.0, 9.92], [-3.78, -2.17, 10.61], [0.0, 2.17, 12.92], [-3.76, -2.17, 12.92], [-3.76, -2.17, 15.24], [0.0, 0.0, 15.94], [-0.02, -0.01, 18.04], [-0.02, 2.16, 18.66], [-3.66, 4.37, 21.03], [-5.51, -1.01, 20.95], [-1.9, -1.1, 7.54], [-1.9, 3.24, 7.74], [-1.9, 3.25, 9.92], [-0.02, 4.34, 10.61], [-1.88, 5.42, 12.92], [0.0, 4.34, 12.92], [0.0, 4.34, 15.24], [-1.88, 3.25, 15.94], [-1.88, 3.28, 18.04], [-1.88, -1.07, 18.86], [-5.52, 1.15, 21.13], [-1.79, 5.42, 21.15], [-1.15, 3.93, 35.66], [-3.61, -0.14, 35.66], [-2.39, 1.9, 34.31], [-5.13, 2.02, 33.58], [-5.29, -1.47, 33.58], [-2.18, 3.72, 32.25], [-2.62, 0.08, 32.25], [-5.21, 0.28, 31.22], [-4.01, 2.65, 30.1], [-0.78, 1.16, 30.1], [-1.2, 4.28, 28.96], [-3.59, -0.47, 28.97], [-2.38, 1.9, 27.81], [-5.01, 2.09, 26.9], [-5.39, -1.55, 26.87], [-2.29, 3.66, 25.43], [-2.5, 0.17, 25.43], [-5.21, 0.28, 24.82], [-4.26, 2.44, 23.5], [-0.52, 1.41, 23.44]], "relaxed_positions_A": [[-3.78, 2.16, 7.54], [-3.78, -0.01, 7.74], [-3.78, 0.0, 9.92], [-1.9, 1.08, 10.61], [-3.76, 2.17, 12.92], [-1.88, 1.08, 12.92], [-1.88, 1.08, 15.24], [-3.76, 0.0, 15.94], [-3.76, -0.02, 18.04], [-3.78, 2.17, 18.65], [-1.71, 1.1, 21.08], [-3.6, 2.19, 20.99], [-0.03, 2.16, 7.54], [-0.02, -0.01, 7.74], [-0.02, 0.0, 9.92], [-3.78, -2.17, 10.61], [0.0, 2.17, 12.92], [-3.76, -2.17, 12.92], [-3.76, -2.17, 15.24], [0.0, 0.0, 15.94], [-0.04, -0.01, 18.03], [-0.03, 2.16, 18.68], [-3.63, 4.37, 21.02], [-5.49, -1.01, 20.96], [-1.9, -1.1, 7.54], [-1.9, 3.24, 7.74], [-1.9, 3.25, 9.92], [-0.02, 4.34, 10.61], [-1.88, 5.42, 12.92], [0.0, 4.34, 12.92], [0.0, 4.34, 15.24], [-1.88, 3.25, 15.94], [-1.89, 3.28, 18.04], [-1.89, -1.08, 18.84], [-5.52, 1.16, 21.13], [-1.78, 5.44, 21.13], [-1.15, 3.94, 35.66], [-3.61, -0.14, 35.65], [-2.39, 1.9, 34.3], [-5.12, 2.03, 33.57], [-5.28, -1.47, 33.58], [-2.17, 3.73, 32.24], [-2.61, 0.08, 32.24], [-5.21, 0.28, 31.22], [-4.01, 2.66, 30.09], [-0.77, 1.16, 30.1], [-1.19, 4.28, 28.96], [-3.59, -0.47, 28.96], [-2.38, 1.9, 27.79], [-5.01, 2.09, 26.91], [-5.37, -1.55, 26.89], [-2.28, 3.66, 25.44], [-2.51, 0.16, 25.43], [-5.21, 0.27, 24.83], [-4.26, 2.45, 23.54], [-0.53, 1.4, 23.48]], "largest_force_eV_per_A": 0.023}, "notes_on_the_results": {"warnings": ["The comparison with measurements ranked the pairs of endings by their works of separation less the learned potential's costs of cutting their faces, and wasn't repeated with this ranking."], "why_null": "Values of other_endings that aren't known to be sound are left out."}, "run_times": ["structure search with the learned potential PET-MAD and D3 (56 atoms): 91 s on 16 vCPUs (AMD EPYC).", "r²SCAN+rVV10 relaxation of a slab in our DFT code, 5 runs (20 to 56 atoms): 33 to 253 s each on 16 vCPUs (AMD EPYC, Intel Xeon).", "r²SCAN+rVV10 single point of a slab in our DFT code, 5 runs (20 to 56 atoms): 36 to 157 s each on 16 vCPUs (AMD EPYC, Intel Xeon).", "r²SCAN+rVV10 single points of two or three slabs that differ in their far faces, for the ranking, in our DFT code (12 to 24 atoms): 168 s on 16 vCPUs (Intel Xeon)."]}